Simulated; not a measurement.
{"what": "The passage of one Na atom through monolayer 1H-MoSe₂ with O in place of one Se of the upper face.", "series": ["Metals through monolayer 1H-MoSe₂ with O in place of one Se of the upper face (the metal changes)", "Na through openings in monolayer 1H-MoSe₂ (the opening changes)", "Na through sheets with O in place of one chalcogen of the upper face (the sheet changes)"], "method": "Plane-wave PAW DFT in our DFT code, with a smooth cutoff about 540 eV, Gaussian smearing of 0.01 eV, a dipole correction and a search for lower electronic states at each minimum and top. Structures, and every value that names no other method, are from r²SCAN+rVV10 on Γ alone, at its own lattice constant. The values of HSE06+rVV10, rev-vdW-DF2, RPBE are single points at those structures, and not their own minima or saddles. HSE06's rVV10 has our DFT code's own fitted damping. RPBE has no dispersion. Each value under energies includes the change that r²SCAN+rVV10 gave on a Γ-centred 3×3 k-mesh. The periodic cell is neutral, with one guest, and the sheet free-standing, with no substrate, metal film or field. Energies are static, with no zero-point or thermal terms, and with collinear spin and no spin–orbit coupling.", "search": "The learned potential PET-MAD-S 1.6 proposed the structures: it dropped the atom on up to ten spots of each face (or of one, where they're alike) and put it at 16 random places in the sheet, all within 2.5 Å of the defect's middle, and relaxed 14 ways through, of which 2 had their minima relaxed in DFT. The minima and tops given here were then relaxed in r²SCAN+rVV10, with every atom free and the cell fixed, the tops by a climbing elastic band. The atom was also dropped into the widest channel in r²SCAN+rVV10 itself. The path is the lowest over all those hops, which may be joined through copies by symmetry. Hops that looked far lower than the highest weren't climbed. No path was tried on which the atom stays behind in place of one of the sheet's, so a lower route may exist.", "lab_check": "The barriers are unchecked, as we found no measured one for a metal's passage through a known opening. Against related measurements, mostly on supported sheets or bulk crystals, r²SCAN+rVV10 missed two of our marks. Taking a top under the free atom's energy plus 0.3 eV as passable, it gave 4 of 5 reported outcomes (3 of them inferred with DFT's help), but not the only one that was blocked, Au at bilayer silica. For K on graphene it gave a binding 46% (0.46 eV) stronger, and a height just over 7% lower, than those on graphite, against marks of 25% and 7%. It met our marks on 6 bond lengths in graphene's holes (1.2% off on average; 4 are EXAFS fits of N-doped carbon powders) and on adatoms' sites and magnetism (5 of 6 right, but not Co's site).", "known_errors": "The search can miss a lower path or minimum. A second one, with other random starts and twice the effort, moved 5 of 58 random cases' barriers by over 0.1 eV: one down by 0.4 eV (53%), and four up by 8 to 14%. Another learned potential led DFT to a barrier over 0.1 eV lower in 2 of 27 (by 4 to 5%), and to such a deeper minimum in 1 of 28 (by 7% of its binding). Cells about twice as large moved 10 barriers by 0.05 eV on average (1.5% of their mean, but 45% of the smallest), and their binding energies by up to 7%, though the cases that depend most on the k-mesh weren't among them. In 4 cases VASP, on the same structures, differed by up to 0.02 eV in the barrier (at most 8%) and up to 0.13 eV in the binding energy (29% of that one).", "definitions": "A minimum counts if the guest has pulled none of the sheet's atoms from its place and lies within 3.3 Å of the defect's axis, or else only where no other was found. A landing is the lowest such one that an atom dropped from that side relaxed into, which can lie within the sheet, or at which the proposed paths stopped at over 2.2 Å from the middle on that side, if the way from there has the same top. A barrier is the path's top over that landing, so it leaves out the energy to get away again afterwards. The binding energy is the free atom's and the empty sheet's, less that of the deepest minimum that counts, which needn't lie on the path. A height is over the sheet's middle plane, as that lies about the atom. The solid metal is bcc Na.", "empty_sheet": {"cell": "Mo27Se53O1", "unstrained_lattice_constant_A": 3.304, "faces_are_alike": false, "widest_straight_channel_radius_to_the_nuclei_A": 1.83, "cell_moment_muB": {"r²SCAN+rVV10": 0.0, "HSE06+rVV10": 0.0, "rev-vdW-DF2": 0.0, "RPBE": 0.0}, "highest_filled_and_lowest_empty_level_from_the_upper_vacuum_eV": {"r²SCAN+rVV10": [-5.63, -4.09], "HSE06+rVV10": [-5.86, -3.95]}, "about": "This is the lowest form that was found from starts near the plain cut. One whose atoms have hopped to other sites could be lower.", "largest_move_as_the_opening_relaxed_A": 0.25}, "free_atom_moment_muB": {"r²SCAN+rVV10": 1.0, "HSE06+rVV10": 1.0, "rev-vdW-DF2": 1.0, "RPBE": 1.0}, "energies": {"barrier_from_above_eV": {"r²SCAN+rVV10": 5.48, "HSE06+rVV10": 5.14, "rev-vdW-DF2": 5.36, "RPBE": 5.35}, "barrier_from_below_eV": {"r²SCAN+rVV10": 4.97, "HSE06+rVV10": 4.67, "rev-vdW-DF2": 4.87, "RPBE": 4.92}, "binding_energy_eV": {"r²SCAN+rVV10": 1.72, "HSE06+rVV10": 1.68, "rev-vdW-DF2": 1.37, "RPBE": 1.0}, "top_over_the_free_atom_eV": {"r²SCAN+rVV10": 3.75, "HSE06+rVV10": 3.46, "rev-vdW-DF2": 3.99, "RPBE": 4.34}, "deepest_minimum_over_the_solid_metal_eV": {"r²SCAN+rVV10": -0.59}, "top_over_the_solid_metal_eV": {"r²SCAN+rVV10": 4.88}, "deepest_minimum_over_an_adatom_on_the_perfect_sheet_eV": {"r²SCAN+rVV10": -0.53, "HSE06+rVV10": -0.52, "rev-vdW-DF2": -0.51, "RPBE": -0.46}, "top_over_an_adatom_on_the_perfect_sheet_eV": {"r²SCAN+rVV10": 4.94, "HSE06+rVV10": 4.62, "rev-vdW-DF2": 4.86, "RPBE": 4.89}}, "agreement": {"barrier_from_above": "The 4 functionals span 0.34 eV (6% of r²SCAN+rVV10's value), and agree on the sign.", "binding_energy": "The 4 functionals span 0.72 eV (42% of r²SCAN+rVV10's value), and agree on the sign.", "top_over_the_free_atom": "The 4 functionals span 0.88 eV (23% of r²SCAN+rVV10's value), and agree on the sign."}, "rates": {"about": "log₁₀ of the passages a second of an atom at the upper landing, by Arrhenius's law with an assumed, and not calculated, attempt frequency of 10¹³ per second. It leaves out getting away on the far side, and the atom's leaving by easier ways.", "at_100_C": {"r²SCAN+rVV10": -61.0, "HSE06+rVV10": -56.4, "rev-vdW-DF2": -59.4, "RPBE": -59.3, "spread_in_decades": 4.6}, "at_400_C": {"r²SCAN+rVV10": -28.0, "HSE06+rVV10": -25.5, "rev-vdW-DF2": -27.1, "RPBE": -27.1, "spread_in_decades": 2.5}}, "landing_from_above": {"height_A": 3.16, "nearest_neighbours_A": {"O": [2.18], "Mo": [3.36]}, "guest_hirshfeld_moment_muB": 0.0, "guest_bader_charge_e": 0.92, "largest_move_of_a_sheet_atom_A": 0.02, "cell_moment_muB": {"r²SCAN+rVV10": 1.0, "HSE06+rVV10": 1.0, "rev-vdW-DF2": 1.0, "RPBE": 1.0}, "about_the_moments": "On the finer k-mesh r²SCAN+rVV10 gives the cell 0.78 μB, so these moments, and the splitting of any levels, come partly from the coarser one.", "highest_filled_and_lowest_empty_level_from_the_upper_vacuum_eV": {"r²SCAN+rVV10": [-3.69, -3.59], "HSE06+rVV10": [-3.81, -3.47]}}, "landing_from_below": {"height_A": -3.76, "nearest_neighbours_A": {"Se": [2.85, 2.85, 2.88]}, "guest_hirshfeld_moment_muB": 0.0, "guest_bader_charge_e": 0.9, "largest_move_of_a_sheet_atom_A": 0.05, "cell_moment_muB": {"r²SCAN+rVV10": 1.0, "HSE06+rVV10": 1.0, "rev-vdW-DF2": 1.0, "RPBE": 1.0}, "about_the_moments": "On the finer k-mesh r²SCAN+rVV10 gives the cell 0.78 μB, so these moments, and the splitting of any levels, come partly from the coarser one.", "highest_filled_and_lowest_empty_level_from_the_upper_vacuum_eV": {"r²SCAN+rVV10": [-4.23, -4.11], "HSE06+rVV10": [-4.44, -3.98]}}, "top_of_the_path": {"height_A": -0.62, "nearest_neighbours_A": {"O": [2.14], "Se": [2.48, 2.76, 2.77], "Mo": [2.51, 2.88, 2.92]}, "guest_hirshfeld_moment_muB": 0.01, "guest_bader_charge_e": 0.79, "sheet_bonds_opened": ["Mo–O from 2.06 to 4.00 Å", "Mo–Se from 2.54 to 4.92 Å"], "sheet_bonds_made": ["Mo–Se from 4.30 to 2.62 Å", "Mo–Se from 4.24 to 2.63 Å"], "largest_move_of_a_sheet_atom_A": 1.77, "cell_moment_muB": {"r²SCAN+rVV10": 1.0, "HSE06+rVV10": 1.0, "rev-vdW-DF2": 1.0, "RPBE": 1.0}, "highest_filled_and_lowest_empty_level_from_the_upper_vacuum_eV": {"r²SCAN+rVV10": [-5.11, -4.7], "HSE06+rVV10": [-5.43, -4.52]}, "energy_of_bending_the_sheet_alone_eV": 5.42}, "path": {"about": "From above to below, in r²SCAN+rVV10, without the finer mesh. Energies count from the landing from above, and the images' include the smearing's entropy.", "steps": [{"minimum_eV": 0.0, "height_A": 3.16, "nearest_neighbours_A": {"O": [2.18], "Mo": [3.36]}}, {"hop": "climbed", "top_eV": 5.53, "images_height_A": [3.16, 2.9, 2.24, 0.63, -0.62, -2.19, -3.4, -3.54, -3.76], "images_eV": [0.0, 2.56, 3.77, 5.31, 5.53, 5.17, 3.99, 3.08, 0.51], "images_cell_moment_muB": [1.0, 1.0, 1.0, 1.0, 1.0, 1.0, 1.0, 1.0, 1.0]}, {"minimum_eV": 0.51, "height_A": -3.76, "nearest_neighbours_A": {"Se": [2.85, 2.85, 2.88]}}], "crosses_this_far_from_the_axis_A": 1.2, "higher_paths_tops_eV": [6.32]}, "structures": {"about": "Cartesian positions in Å, from r²SCAN+rVV10, of the guest and of 24 of the sheet's atoms about its way.", "cell": [[14.866, 8.583, 0.0], [-14.866, 8.583, 0.0], [0.0, 0.0, 17.0]], "empty": ["Mo 3.28 -1.89 -0.03", "Mo 1.55 0.89 -0.09", "Se 3.20 0.01 1.62", "Se 3.30 0.01 -1.68", "Se -4.94 2.85 1.67", "Se -4.96 2.86 -1.65", "Mo -1.55 0.89 -0.10", "O 0.00 0.00 0.93", "Se 0.00 0.00 -1.90", "Mo -3.29 3.79 0.00", "Se -1.61 2.77 1.62", "Se -1.66 2.85 -1.68", "Mo 0.00 3.79 -0.03", "Se 1.61 2.77 1.62", "Se 1.66 2.85 -1.68", "Mo -3.28 -1.90 -0.03", "Se -1.59 -2.78 1.62", "Se -1.64 -2.86 -1.68", "Mo 0.00 -1.78 -0.10", "Se 1.59 -2.78 1.62", "Se 1.64 -2.86 -1.68", "Mo -4.93 0.96 0.00", "Se -3.20 0.01 1.62", "Se -3.30 0.01 -1.68"], "landing_from_above": ["Na -0.51 0.30 3.03", "Mo 3.29 -1.90 -0.03", "Mo 1.57 0.90 -0.11", "Se 3.21 0.00 1.61", "Se 3.31 0.01 -1.69", "Se -4.95 2.86 1.68", "Se -4.97 2.87 -1.64", "Mo -1.55 0.90 -0.11", "O 0.01 0.00 0.93", "Se 0.00 0.00 -1.89", "Mo -3.31 3.80 0.01", "Se -1.61 2.79 1.61", "Se -1.67 2.86 -1.68", "Mo 0.01 3.80 -0.03", "Se 1.61 2.77 1.62", "Se 1.67 2.86 -1.69", "Mo -3.28 -1.90 -0.03", "Se -1.59 -2.78 1.62", "Se -1.64 -2.87 -1.68", "Mo 0.00 -1.81 -0.10", "Se 1.60 -2.78 1.61", "Se 1.64 -2.87 -1.69", "Mo -4.94 0.97 0.01", "Se -3.22 0.00 1.62", "Se -3.31 0.01 -1.68"], "landing_from_below": ["Na -1.81 1.05 -3.85", "Mo 3.28 -1.90 -0.03", "Mo 1.57 0.90 -0.11", "Se 3.21 0.01 1.61", "Se 3.32 0.01 -1.69", "Se -4.95 2.86 1.67", "Se -4.98 2.88 -1.65", "Mo -1.53 0.88 -0.11", "O 0.02 -0.01 0.88", "Se 0.04 -0.02 -1.92", "Mo -3.33 3.81 0.00", "Se -1.62 2.77 1.59", "Se -1.67 2.88 -1.67", "Mo 0.02 3.79 -0.03", "Se 1.62 2.76 1.62", "Se 1.68 2.86 -1.69", "Mo -3.27 -1.92 -0.03", "Se -1.59 -2.78 1.62", "Se -1.64 -2.88 -1.69", "Mo 0.01 -1.81 -0.11", "Se 1.59 -2.78 1.61", "Se 1.65 -2.88 -1.69", "Mo -4.97 0.98 0.00", "Se -3.21 0.02 1.59", "Se -3.33 0.00 -1.67"], "top_of_the_path": ["Na -1.02 0.61 -0.79", "Mo 3.43 -1.98 -0.09", "Mo 1.81 0.76 -0.26", "Se 3.32 -0.07 1.57", "Se 3.57 -0.09 -1.79", "Se -4.86 2.81 1.66", "Se -4.90 2.83 -1.52", "Mo -3.06 1.79 0.05", "O 0.34 -0.23 0.64", "Se 0.64 -0.39 -2.33", "Mo -3.27 4.27 0.06", "Se -1.67 3.03 1.69", "Se -1.77 3.12 -1.69", "Mo 0.00 3.84 -0.03", "Se 1.57 2.61 1.52", "Se 1.63 2.80 -1.74", "Mo -3.39 -1.96 -0.01", "Se -1.48 -2.67 1.51", "Se -1.61 -2.79 -1.70", "Mo 0.31 -1.93 -0.25", "Se 1.74 -2.85 1.58", "Se 1.88 -3.07 -1.79", "Mo -5.32 0.71 0.07", "Se -3.42 -0.08 1.68", "Se -3.56 -0.05 -1.66"]}, "run_times": ["relaxation with r²SCAN+rVV10 in our DFT code (3 atoms): 7 s on 8 vCPUs (AMD EPYC).", "starting structures, relaxed by the learned potential PET-MAD-S 1.6 (81 atoms): 52 s on 4 vCPUs (AMD EPYC).", "r²SCAN+rVV10 relaxations in our DFT code, with searches for lower electronic states, 12 runs (81 to 82 atoms): 172 to 1,492 s each on 16 vCPUs (AMD EPYC).", "a search for resting places and paths, by the learned potential PET-MAD-S 1.6 (82 atoms): 758 s on 8 vCPUs (Intel Xeon).", "r²SCAN+rVV10 climbing elastic band in our DFT code, with a search for lower electronic states at its top, 2 runs (82 atoms): 2,554 to 2,917 s each on 16 vCPUs (AMD EPYC).", "single points in our DFT code, with searches for lower electronic states, by r²SCAN+rVV10, rev-vdW-DF2, RPBE, 5 runs (1 to 82 atoms): 58 to 3,416 s each on 16 vCPUs (AMD EPYC).", "HSE06+rVV10 single point in our DFT code, started from r²SCAN+rVV10's, with searches for lower electronic states, 3 runs (82 atoms): 3,459 to 10,049 s each on 16 vCPUs (AMD EPYC, Intel Xeon).", "single points in our DFT code, with searches for lower electronic states, by r²SCAN+rVV10 (81 atoms): 456 s on 16 vCPUs (AMD EPYC).", "HSE06+rVV10 single point in our DFT code, started from r²SCAN+rVV10's, with searches for lower electronic states, 2 runs (1 to 81 atoms): 13 to 54 s each on one H200.", "r²SCAN+rVV10 relaxation of the solid metal in our DFT code (1 atoms): 17 s on 8 vCPUs (AMD EPYC)."]}